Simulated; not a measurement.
{"formula": "HfNbGe2Sb2", "space_group": "P4mm", "property": "optical response and colour of a metal", "method": {"name": "r²SCAN", "program": "dft", "known_error": "In our tests on 21 metals, its reflectance near 633 nm missed the measured one by 4 percentage points in the median, but by 19 to 28 in copper, TiN and AuAl₂, and in an earlier test by 38 in VN."}, "notes": ["The spectrum is that of independent particles, without local fields or spin–orbit coupling. The free electrons' damping isn't calculated, but taken as 0.1 eV. The transitions between bands are smeared by 0.1 eV, and their lifetimes, which would smooth peaks and dips, are left out.", "A reflectance is a flat surface's at normal incidence, and the colour is that of its mirror reflection in daylight. They and ε are means over polarisations. The film is free-standing and has that mean ε, and the sunlight is AM1.5G. The sphere is far smaller than the wavelength, and a value for a range is a mean over photon energy.", "The lowest plasmon is taken as the first energy at which ε₁ rises through zero with an ε₂ under 2, or under 5 if that zero is sharp. The strongest peak of energy loss can lie far higher. Over 8 eV ε₁ often grazes zero, so the plasmon can be many eV wide, and another zero could have counted. Its energy hasn't been tested against measurement."], "structure": {"cell": {"a": 3.766, "c": 8.42}, "sites": [["Hf", "1a", 0, 0, 0], ["Nb", "1b", 0.5, 0.5, 0.4943], ["Ge", "2c", 0.5, 0, 0.2528], ["Sb", "1a", 0, 0, 0.6312], ["Sb", "1b", 0.5, 0.5, 0.8553]], "relaxed_in": "r²SCAN", "starting_structure": "a calculated one from the Open Quantum Materials Database"}, "values": {"unscreened_plasma_energy_of_free_electrons_eV": 3.18, "least_unscreened_plasma_energy_over_polarisations_eV": 1.73, "polarisation_of_plasmon_and_onset": "across c", "lowest_plasmon_eV": 18.26, "interband_onset_eV": null, "reflectance_percent": {"450 nm": 55, "550 nm": 52, "633 nm": 50, "650 nm": 49}, "permittivity_at_633_nm": {"ε1": 20, "ε2": 20}, "interband_ε2": {"0.5 eV": 32, "0.75 eV": 21, "1 eV": 16, "1.25 eV": 16, "1.5 eV": 12, "2 eV": 20, "3 eV": 23, "5 eV": 17}, "colour_CIELAB": {"L*": 77, "a*": -1, "b*": -3, "C*": 3}, "sunlight_absorbed_by_an_opaque_piece_percent": 50, "daylight_through_a_10_nm_film_percent": 17, "width_of_hyperbolic_range_eV": 0.0, "absorption_of_a_small_sphere_in_water_um2_per_um3": {"400 to 700 nm": 7.3, "700 to 1350 nm": 3.9}, "mean_interband_ε2_from_800_to_2500_nm": 18}, "ground_state": {"method": "r²SCAN", "program": "dft", "energy_above_hull_meV_per_atom": 1, "magnetic_order": "none"}, "notes_on_the_results": {"notes": ["The free electrons' plasma energy is 3.18 eV (3.7 across c and 1.7 along c). The plasmon is given for light polarised across c, where the crystal conducts best. That polarisation's ε₁ first rises through zero at 0.85 eV, but with an ε₂ of 19 that is too damped to count as a plasmon. The lowest zero that is sharp, or has little loss, is the plasmon at 18.26 eV.", "Up to 8 eV, the mean ε₂ of the transitions between bands has a local peak of 29 at 2.6 eV. For light polarised across c, the ε₂ of the transitions between bands is already over 1 at 0.3 eV, the lowest energy that is looked at, so no onset is given. A clear window, in which it stays under 1 just above the plasmon, is looked for only where the plasmon lies under 5 eV.", "Between 0.5 and 5 eV, a small sphere of it in water absorbs with its most prominent peak at 1.32 eV, where its cross-section for each volume is 4.7 μm² per μm³ and ε is 9.6 + 15i for the polarisation that absorbs most. By 5 eV that cross-section has risen further, to 31. The sphere's plasmon needs ε₁ near −3.5 and a small ε₂.", "From 0.3 eV, the lowest energy that is looked at, to 0.85 eV, ε₁ is negative for one polarisation and positive for another, and that is the widest of several such stretches. But to count as hyperbolic it has to be larger in size than ε₂ in both, and no such range is 0.05 eV wide. Within that stretch it comes nearest at 0.39 eV, where ε is −55 + 56i across c and 29 + 31i along c."]}, "run_times": {"this_property": ["r²SCAN single point with independent-particle optics (6 atoms, 486 k-points, 94 bands, k·p interpolation between the k-points): 58 s on 4 vCPUs (AMD EPYC)."]}}